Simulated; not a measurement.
{"formula": "Hg2CdO2(SO4)", "space_group": "P-1", "property": "Seebeck coefficient against doping and temperature", "of": {"carriers": "electrons"}, "method": {"name": "Boltzmann equation at a constant relaxation time, on HSE06's bands with spin–orbit coupling, as our own script fitted them to its levels and r²SCAN's", "program": "The DFT code and BoltzTraP2 26.3.1", "known_error": "In our only tests with gaps over 1 eV in r²SCAN, on three oxides and TiCoSb, whose gaps reach 2.2 eV, it fell short of all 14 measured coefficients, typically by a third."}, "notes": ["BoltzTraP2 interpolated the bands from 290 k-points that symmetry leaves distinct, and misses further points near the edges by about 1 meV.", "Each mass is that of one parabolic band with as many electrons and the same conductivity or Seebeck coefficient.", "The values without an axis are for grains of all orientations side by side. In so low a symmetry the axes are the conductivity's principal ones, which are found anew at each doping and temperature.", "While one sign of carrier conducts, the coefficient depends on how the relaxation time changes with energy, and not on its length. The second set of values has scattering in proportion to the density of states, which in doped crystals missed measurements by more, nearly always falling short, and sometimes had the wrong sign.", "The highest power factor is sought among the dopings of 10¹⁷ to 10²¹ per cm³ that give the coefficient the carriers' own sign, and leave the Fermi level within 0.5 eV of the gap.", "Doping only moves the Fermi level in the static crystal's bands, which is crude at 10²¹ per cm³. Phonon drag and polarons are left out, and whether the crystal can be so doped or so heated isn't calculated.", "The remaining notes are on the crystal's structure and ground state.", "The gap of an oxide of Zn, Cd, In or tetravalent Sn in r²SCAN is often half the real one."], "caution": "Some of these results are doubtful; see the notes after them.", "structure": {"cell": {"a": 6.803, "b": 7.216, "c": 7.41, "alpha": 73.37, "beta": 66.46, "gamma": 63.3}, "sites": [["Hg", "2i", 0.1577, 0.3605, 0.2851], ["Hg", "2i", 0.3401, 0.6358, 0.7162], ["Cd", "2i", 0.3313, 0.1297, 0.7226], ["S", "2i", 0.2066, 0.8661, 0.195], ["O", "2i", 0.0352, 0.104, 0.6753], ["O", "2i", 0.1478, 0.4703, 0.7644], ["O", "2i", 0.2069, 0.0645, 0.0617], ["O", "2i", 0.3059, 0.691, 0.0806], ["O", "2i", 0.3439, 0.8203, 0.3274], ["O", "2i", 0.4508, 0.2015, 0.3636]], "relaxed_in": "r²SCAN", "starting_structure": "a measured one from the Crystallography Open Database"}, "values": {"net_doping_per_cm3": [1e+18, 1e+19, 1e+20, 1e+21], "seebeck_coefficient_microvolt_per_K": {"300 K": [-404, -213, -69, null], "600 K": [-494, -299, -125, null], "900 K": [-548, -351, -167, null]}, "seebeck_coefficient_with_scattering_by_density_of_states_microvolt_per_K": {"300 K": [-353, -169, -44, null], "600 K": [-445, -251, -87, null], "900 K": [-497, -301, -122, null]}, "seebeck_coefficient_by_axis_microvolt_per_K": {"best conducting": {"300 K": [-404, -213, -69, null], "600 K": [-495, -299, -125, null], "900 K": [-549, -352, -168, null]}, "second": {"300 K": [-404, -213, -69, null], "600 K": [-495, -299, -125, null], "900 K": [-548, -351, -167, null]}, "third": {"300 K": [-403, -213, -69, null], "600 K": [-494, -298, -124, null], "900 K": [-546, -350, -165, null]}}, "conductivity_over_relaxation_time_1e18_per_ohm_m_s": {"300 K": [0.058, 0.58, 5.5, null], "600 K": [0.056, 0.56, 5.4, null], "900 K": [0.054, 0.54, 5.3, null]}, "conductivity_over_relaxation_time_by_axis_1e18_per_ohm_m_s": {"best conducting": {"300 K": [0.08, 0.79, 7.6, null], "600 K": [0.077, 0.77, 7.4, null], "900 K": [0.075, 0.75, 7.3, null]}, "second": {"300 K": [0.057, 0.57, 5.5, null], "600 K": [0.055, 0.55, 5.4, null], "900 K": [0.054, 0.54, 5.2, null]}, "third": {"300 K": [0.037, 0.37, 3.5, null], "600 K": [0.036, 0.36, 3.5, null], "900 K": [0.035, 0.35, 3.3, null]}}, "fermi_level_above_the_conduction_band_bottom_eV": {"300 K": [-0.06, 0.01, 0.15, null], "600 K": [-0.17, -0.04, 0.13, null], "900 K": [-0.3, -0.12, 0.11, null]}, "conductivity_mass_in_electron_masses": {"300 K": [0.49, 0.49, 0.51, null], "600 K": [0.5, 0.5, 0.52, null], "900 K": [0.52, 0.52, 0.53, null]}, "seebeck_mass_in_electron_masses": {"300 K": [0.5, 0.5, 0.51, null], "600 K": [0.5, 0.51, 0.51, null], "900 K": [0.51, 0.51, 0.51, null]}, "highest_power_factor_over_relaxation_time_1e10_W_per_m_K2_s": {"300 K": 3.1, "600 K": 8.5, "900 K": 15}, "doping_at_that_power_factor_per_cm3": {"300 K": 3e+19, "600 K": 9e+19, "900 K": 2e+20}, "seebeck_coefficient_at_that_power_factor_microvolt_per_K": {"300 K": -130, "600 K": -135, "900 K": -138}, "gap_of_these_bands_eV": 3.11}, "ground_state": {"method": "r²SCAN", "program": "dft", "energy_above_hull_meV_per_atom": 0, "magnetic_order": "none"}, "notes_on_the_results": {"notes": ["The bands are r²SCAN's, corrected by a fit to HSE06's own levels at 44 k-points. Near the edges the fit misses a point that is left out of it by about 4 meV, on average.", "The bands have a gap of 3.11 eV, against a gap of 1.93 eV in r²SCAN with spin–orbit coupling.", "Within 0.3 eV of their bottom, the conduction bands have minima at Γ (one valley).", "A null Seebeck coefficient at one doping is where the Fermi level would lie over 0.5 eV beyond the gap, which wasn't calculated."]}, "run_times": {"this_property": ["r²SCAN+SOC single point with band energies, 7 runs (20 atoms, 36 k-points): from 29 s (bands at 9 k-points) to 2.0 min (bands at 76 k-points) on 16 vCPUs (Intel Xeon), summing to 7.1 min.", "Gaussian-process model of a hybrid's correction to the bands, 3 runs: 2 s each on 4 vCPUs (AMD EPYC), summing to 6 s.", "HSE06+SOC single point with band energies, 5 runs (20 atoms, 3×3×3 k-mesh, bands at 6 k-points, light settings): 3.0 to 3.1 min each on 32 vCPUs (Intel Xeon), summing to 15 min.", "BoltzTraP2, band interpolation and Boltzmann transport (20 atoms, 10 bands, 290 irreducible k-points): 9 s on 4 vCPUs (AMD EPYC).", "BoltzTraP2, band interpolation and search for valleys (20 atoms, 10 bands, 290 irreducible k-points): 3 s on 4 vCPUs (AMD EPYC).", "Together these used 10 vCPU-hours."]}}